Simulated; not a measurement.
{"material": "HfO2 with Mg on 6.25% of the cation sites and compensating vacancies on 3.12% of the O sites, as a (111) film at 0% biaxial strain", "wanted": "its permittivity, stiffness and piezoelectric constants", "series": ["HfO2 with n Mg on cation sites and n anion vacancies, in a cell of 32 formula units, as a (111) film at 0% strain: the number n changes", "Fluorite oxides with 2 Mg on cation sites and 2 anion vacancies, in a cell of 32 formula units, as a (111) film at 0% strain: the host changes", "HfO2 with 2 X on cation sites and 2 anion vacancies, in a cell of 32 formula units, as a (111) film at 0% strain: the element X changes", "HfO2 with 2 Mg on cation sites and 2 anion vacancies, in a cell of 32 formula units, as a (111) film: the strain changes"], "method": "Plane-wave PAW DFT in our DFT code, at 0 K, in a neutral periodic cell of 32 formula units, Hf30Mg2O62, with a smooth cutoff centred at 570 eV (510 in HSE06). Structures were searched with the learned potential PET-MAD, and relaxed on the forces of r²SCAN+rVV10. The cations are in one fixed quasi-random arrangement. Vacancies and guest anions are on the lowest sites that a search of each stress-free phase found. The search for the tetragonal phase leans against forms in which Hf and Zr lose their eighth bond, so such a form can lie lower. The film is a bulk cell with no surfaces, whose plane is held at this strain from the same composition's stress-free polar phase (positive is tensile). It can stretch and shear out of that plane. The other phases are clamped to that plane, each in the lowest of the orientations that fit it best. One that wasn't found may last in an orientation that fits less well. Values in r²SCAN, PBEsol and LDA are each relaxed again in that functional, on its own lattice. Gaps are between the last filled and the first empty level on four k-points that include Γ, after a search for lower electronic states, and HSE06's are on the r²SCAN+rVV10 structures. Optical permittivities and Born charges are by perturbation theory, on k-points that our DFT code refines. The ions' harmonic response, the stiffness and the Berry phases are by finite differences on the k-point (¼, ¼, ¼).", "definitions": "Permittivities are relative and at fixed strain, stiffnesses are at fixed field, and piezoelectric constants are the proper ones. All are those of one domain, with no part from moving walls, hopping defects or a change of phase. Axes 1, 2 and 3 are x, y and z, which lie along or near each cell's a, b and c. In the polar phase a is the long axis, and c points along the polarisation as counted from the fluorite structure. The tetragonal phase has a cell like the fluorite's, and its fourfold axis is that of its largest shift, which is usually a. d33f is along the normal of the film, with the plane across it clamped. A mean is a third of the trace. Stiffnesses are the slopes of the stress in the strained state, and C13 is that of σ3. The effective polar frequency is that at which one vibration with all the Born charges' strength would give the ions' part of the permittivity. The shifts are means along axis 3, for a field or a strain along it, and linearity is tested only there. Coordinations are Hoppe's effective ones.", "known_errors": ["Mean errors of r²SCAN+rVV10 against measurements at room temperature, with marks that were set beforehand: monoclinic and polar fluorites' static permittivity, 17% on 4 values (mark 25%); bulk yttria-stabilised zirconia's static permittivity, 21% on 4 values (mark 20%) and 44% on 1 change with doping, which misses; doped tetragonal and cubic films' static permittivity, 41% on 6 values (mark 25%), which misses; yttria-stabilised zirconia's optical permittivity, 9% on 1 value (mark 10%).", "For HfO2 and its alloys alone, the sizes were off by these amounts: static permittivity −31 to +145% (8 values).", "For ZrO2 and its alloys alone, the sizes were off by these amounts: static permittivity −11 to +27% (6 values); optical permittivity +9% (1 value).", "Laboratories differ by up to about half on these permittivities. Stiffnesses, piezoelectric constants, strained films and uncompensated vacancies weren't checked against measurements.", "Against denser k-meshes, in one or two doped cells, the semilocal permittivities, stiffnesses and e33 moved by 0.2% at most, and the shears' e by under 2%, but the one k-point splits tetragonal HfO2's two equal principal values by up to 6%.", "In 16 polar cells VASP, along our DFT code's patterns of shifts, differed on average by 2.9% in the ions' part of ε33, 3.7% in e33 and 0.6% in C33.", "In 3 doped hafnias, the standard deviation between two or three quasi-random arrangements was 0 to 2% in the monoclinic phase's mean static permittivity, 1 to 5% in the polar one's, 18 to 39% in the tetragonal one's and 7 to 43% in e33.", "In 5 doped zirconias, the standard deviation between two or three quasi-random arrangements was 0 to 1% in the monoclinic phase's mean static permittivity, 1 to 10% in the polar one's, 2 to 7% in the tetragonal one's and 3 to 32% in e33."], "doubts": ["Some of these results are doubtful; see the notes after them."], "phases": {"polar orthorhombic (Pca2₁)": {"mean_static_permittivity": {"r²SCAN+rVV10": 20.6, "r²SCAN": 21.1, "PBEsol": 21.9, "LDA": 20.9}, "static_permittivity_normal_to_the_film": {"r²SCAN+rVV10": 21.1, "r²SCAN": 21.5, "PBEsol": 22.4, "LDA": 21.4}, "static_permittivity_11_22_33": {"r²SCAN+rVV10": [18.2, 21.5, 22.1], "r²SCAN": [18.7, 22.1, 22.6], "PBEsol": [19.4, 23.2, 23.1], "LDA": [18.6, 22.1, 22.2]}, "mean_optical_permittivity": {"r²SCAN+rVV10": 4.59, "r²SCAN": 4.57, "PBEsol": 4.98, "LDA": 5.0}, "e33_C_per_m2": {"r²SCAN+rVV10": -0.96, "r²SCAN": -0.87, "PBEsol": -0.93, "LDA": -1.04}, "e31_C_per_m2": {"r²SCAN+rVV10": -0.92, "r²SCAN": -1.18, "PBEsol": -0.93, "LDA": -0.62}, "e32_C_per_m2": {"r²SCAN+rVV10": -1.1, "r²SCAN": -1.1, "PBEsol": -1.07, "LDA": -1.04}, "e15_C_per_m2": {"r²SCAN+rVV10": -0.05, "r²SCAN": -0.11, "PBEsol": -0.05, "LDA": 0.03}, "e24_C_per_m2": {"r²SCAN+rVV10": 0.61, "r²SCAN": 0.58, "PBEsol": 0.64, "LDA": 0.7}, "d33f_pm_per_V": {"r²SCAN+rVV10": -0.68, "r²SCAN": -1.04, "PBEsol": -0.79, "LDA": -0.29}, "C11_C22_C33_GPa": {"r²SCAN+rVV10": [373, 393, 402], "r²SCAN": [357, 389, 401], "PBEsol": [355, 373, 383], "LDA": [384, 393, 399]}, "C23_C13_C12_GPa": {"r²SCAN+rVV10": [132, 114, 145], "r²SCAN": [130, 106, 136], "PBEsol": [128, 111, 140], "LDA": [138, 126, 157]}, "C44_C55_C66_GPa": {"r²SCAN+rVV10": [82, 84, 112], "r²SCAN": [81, 80, 109], "PBEsol": [77, 79, 105], "LDA": [80, 86, 113]}, "gap_eV": {"r²SCAN+rVV10": 4.31, "r²SCAN": 4.38, "PBEsol": 3.85, "LDA": 3.83, "HSE06": 5.45}, "lattice_constants_A": {"r²SCAN+rVV10": [5.214, 5.028, 5.047], "r²SCAN": [5.231, 5.04, 5.061], "PBEsol": [5.214, 5.028, 5.046], "LDA": [5.166, 4.986, 5.001]}, "what_explains_them_in_r²SCAN+rVV10": {"angles_deg": [90.1, 90.0, 89.8], "volume_per_cation_site_A3": 33.08, "density_g_per_cm3": 10.032, "by_element": {"Mg": {"coordination": 5.2, "bond_A": 2.076, "bader_charge_e": 1.77, "mean_born_charge_e": 2.26, "shift_against_O_pm_per_MV_per_cm": 0.76, "shift_against_O_pm_per_percent_of_strain": -1.09}, "Hf": {"coordination": 6.6, "bond_A": 2.125, "bader_charge_e": 2.72, "mean_born_charge_e": 5.13, "shift_against_O_pm_per_MV_per_cm": 0.73, "shift_against_O_pm_per_percent_of_strain": -0.75}, "O": {"coordination": 3.4, "bond_A": 2.122, "bader_charge_e": -1.38, "mean_born_charge_e": -2.56}}, "mean_stress_in_the_plane_GPa": 0.1, "anions'_mean_polar_shift_A": 0.25, "vacancies'_and_guest_anions'_sites": [{"what": "anion vacancy", "bonded_sites": ["Hf", "Hf", "Mg"], "nearest_dopant_A": 2.2, "nearest_vacancy_A": 3.0}, {"what": "anion vacancy", "bonded_sites": ["Hf", "Hf", "Mg"], "nearest_dopant_A": 2.0, "nearest_vacancy_A": 3.0}], "effective_polar_frequency_per_cm": 306, "ions'_part_of_the_permittivity_33": {"linear": 17.6, "between fields of ±1 MV/cm": 17.6}, "with_the_ions_clamped": {"e33_C_per_m2": 0.52, "C33_GPa": 451}, "ions'_part_of_e33_C_per_m2": {"linear": -1.48, "between strains of ±0.5%": -1.48}}}, "tetragonal (P4₂/nmc)": {"orientation": "It has its fourfold axis at about 55° to the film's normal.", "mean_static_permittivity": {"r²SCAN+rVV10": 35.5, "r²SCAN": 49.3, "PBEsol": 39.1, "LDA": 31.8}, "static_permittivity_normal_to_the_film": {"r²SCAN+rVV10": 36.0, "r²SCAN": 50.2, "PBEsol": 40.3, "LDA": 31.8}, "static_permittivity's_principal_values": {"r²SCAN+rVV10": [19.1, 33.1, 54.3], "r²SCAN": [19.1, 34.5, 94.2], "PBEsol": [20.3, 35.4, 61.5], "LDA": [20.2, 33.4, 41.8]}, "mean_optical_permittivity": {"r²SCAN+rVV10": 4.62, "r²SCAN": 4.59, "PBEsol": 5.01, "LDA": 5.03}, "gap_eV": {"r²SCAN+rVV10": 4.85, "r²SCAN": 4.88, "PBEsol": 4.32, "LDA": 4.3, "HSE06": 6.02}, "lattice_constants_A": {"r²SCAN+rVV10": [5.071, 5.121, 5.043], "r²SCAN": [5.083, 5.141, 5.058], "PBEsol": [5.07, 5.119, 5.043], "LDA": [5.027, 5.067, 4.999]}, "share_of_Hf_and_Zr_with_eight_bonds_of_those_that_vacancies_allow": {"r²SCAN+rVV10": 0.62, "r²SCAN": 0.62, "PBEsol": 0.62, "LDA": 0.62}, "what_explains_them_in_r²SCAN+rVV10": {"angles_deg": [89.1, 91.7, 90.4], "volume_per_cation_site_A3": 32.72, "density_g_per_cm3": 10.142, "by_element": {"Mg": {"coordination": 5.1, "bond_A": 2.048, "bader_charge_e": 1.77, "mean_born_charge_e": 2.22, "shift_against_O_pm_per_MV_per_cm": 0.94}, "Hf": {"coordination": 6.7, "bond_A": 2.135, "bader_charge_e": 2.73, "mean_born_charge_e": 5.17, "shift_against_O_pm_per_MV_per_cm": 1.17}, "O": {"coordination": 3.4, "bond_A": 2.133, "bader_charge_e": -1.38, "mean_born_charge_e": -2.57}}, "mean_stress_in_the_plane_GPa": -0.3, "anions'_mean_tetragonal_shift_along_a_b_c_A": [0.0, 0.23, 0.03], "vacancies'_and_guest_anions'_sites": [{"what": "anion vacancy", "bonded_sites": ["Hf", "Hf", "Hf", "Mg"], "nearest_dopant_A": 2.1, "nearest_vacancy_A": 5.7}, {"what": "anion vacancy", "bonded_sites": ["Hf", "Hf", "Hf", "Mg"], "nearest_dopant_A": 2.1, "nearest_vacancy_A": 5.7}], "effective_polar_frequency_per_cm": 221, "ions'_part_of_the_permittivity_33": {"linear": 28.7, "between fields of ±1 MV/cm": 28.8}}}, "monoclinic (P2₁/c)": {"orientation": "It has its long axis (when stress-free) at about 55° to the film's normal, its twofold axis at about 55° to the film's normal and the normal within its acute angle.", "mean_static_permittivity": {"r²SCAN+rVV10": 24.8, "r²SCAN": 24.5, "PBEsol": 24.4, "LDA": 28.0}, "static_permittivity_normal_to_the_film": {"r²SCAN+rVV10": 21.3, "r²SCAN": 20.6, "PBEsol": 21.1, "LDA": 23.3}, "static_permittivity's_principal_values": {"r²SCAN+rVV10": [15.7, 22.0, 36.6], "r²SCAN": [15.4, 22.0, 36.0], "PBEsol": [16.2, 22.4, 34.7], "LDA": [17.4, 25.4, 41.3]}, "mean_optical_permittivity": {"r²SCAN+rVV10": 4.45, "r²SCAN": 4.41, "PBEsol": 4.81, "LDA": 4.89}, "gap_eV": {"r²SCAN+rVV10": 4.42, "r²SCAN": 4.41, "PBEsol": 3.91, "LDA": 4.05, "HSE06": 5.58}, "lattice_constants_A": {"r²SCAN+rVV10": [5.05, 5.141, 5.337], "r²SCAN": [5.057, 5.163, 5.373], "PBEsol": [5.049, 5.148, 5.347], "LDA": [5.021, 5.08, 5.243]}, "what_explains_them_in_r²SCAN+rVV10": {"angles_deg": [85.7, 88.6, 90.4], "volume_per_cation_site_A3": 34.53, "density_g_per_cm3": 9.611, "by_element": {"Mg": {"coordination": 5.2, "bond_A": 2.099, "bader_charge_e": 1.77, "mean_born_charge_e": 2.25, "shift_against_O_pm_per_MV_per_cm": 0.72}, "Hf": {"coordination": 6.2, "bond_A": 2.112, "bader_charge_e": 2.72, "mean_born_charge_e": 5.11, "shift_against_O_pm_per_MV_per_cm": 0.5}, "O": {"coordination": 3.2, "bond_A": 2.114, "bader_charge_e": -1.38, "mean_born_charge_e": -2.55}}, "mean_stress_in_the_plane_GPa": 3.2, "vacancies'_and_guest_anions'_sites": [{"what": "anion vacancy", "bonded_sites": ["Hf", "Hf", "Mg"], "nearest_dopant_A": 2.0, "nearest_vacancy_A": 6.0}, {"what": "anion vacancy", "bonded_sites": ["Hf", "Hf", "Mg"], "nearest_dopant_A": 2.0, "nearest_vacancy_A": 6.0}], "effective_polar_frequency_per_cm": 268, "ions'_part_of_the_permittivity_33": {"linear": 12.5, "between fields of ±1 MV/cm": 12.5}}}}, "r²SCAN+rVV10_structure_of_the_polar_phase": {"cell_A": [[10.429, 0.008, -0.025], [0.021, 10.056, -0.025], [0.021, 0.008, 10.094]], "fractional_positions": {"Mg": "0.9785 0.9578 0.0100; 0.7621 0.5074 0.7337", "Hf": "0.9830 0.9916 0.5053; 0.0110 0.7582 0.7544; 0.0155 0.7579 0.2514; 0.9797 0.4878 0.9948; 0.9804 0.4993 0.5014; 0.0249 0.2797 0.7411; 0.0082 0.2650 0.2654; 0.7492 0.9811 0.7449; 0.7705 0.9913 0.2444; 0.7333 0.7553 0.9951; 0.7317 0.7577 0.4952; 0.7660 0.4926 0.2508; 0.7426 0.2547 0.0026; 0.7359 0.2627 0.5102; 0.4804 0.9912 0.0033; 0.4802 0.9915 0.5004; 0.5152 0.7545 0.7492; 0.5160 0.7594 0.2496; 0.4935 0.4893 0.0007; 0.4852 0.4897 0.5000; 0.5241 0.2624 0.7525; 0.5212 0.2565 0.2527; 0.2594 0.9892 0.7575; 0.2621 0.9883 0.2538; 0.2304 0.7583 0.0012; 0.2324 0.7600 0.5033; 0.2715 0.4988 0.7487; 0.2670 0.4915 0.2443; 0.2516 0.2609 0.9870; 0.2374 0.2579 0.4968", "O": "0.8627 0.8761 0.8720; 0.8779 0.8546 0.6248; 0.8668 0.8601 0.3763; 0.8760 0.8380 0.1282; 0.9321 0.5883 0.8241; 0.8153 0.5931 0.5549; 0.9343 0.5883 0.3167; 0.8128 0.5829 0.0647; 0.8951 0.3180 0.8868; 0.8838 0.3638 0.6274; 0.8663 0.3562 0.3803; 0.8857 0.3583 0.1324; 0.8294 0.1002 0.5976; 0.9324 0.0933 0.3317; 0.8471 0.0960 0.0780; 0.6054 0.8980 0.8730; 0.6271 0.8926 0.6208; 0.6143 0.8966 0.3723; 0.6331 0.8960 0.1213; 0.6838 0.6709 0.8143; 0.5626 0.6621 0.5643; 0.6832 0.6627 0.3148; 0.5661 0.6617 0.0687; 0.6232 0.3871 0.8813; 0.6305 0.3949 0.6264; 0.6190 0.3939 0.3773; 0.6369 0.3912 0.1287; 0.6898 0.1521 0.8284; 0.5738 0.1526 0.5793; 0.6857 0.1574 0.3279; 0.5740 0.1530 0.0773; 0.3626 0.8569 0.8772; 0.3780 0.8583 0.6280; 0.3661 0.8539 0.3770; 0.3811 0.8556 0.1263; 0.4373 0.5884 0.8204; 0.3178 0.5910 0.5686; 0.4334 0.5866 0.3138; 0.3153 0.5835 0.0650; 0.3744 0.3595 0.8707; 0.3845 0.3531 0.6237; 0.3665 0.3557 0.3714; 0.3906 0.3529 0.1214; 0.4191 0.1029 0.8326; 0.3157 0.0924 0.5766; 0.4291 0.0923 0.3244; 0.3048 0.0903 0.0746; 0.1112 0.8897 0.8797; 0.1284 0.8986 0.6295; 0.1162 0.8938 0.3799; 0.1311 0.8911 0.1305; 0.1852 0.6647 0.8163; 0.0657 0.6644 0.5725; 0.1855 0.6581 0.3225; 0.0712 0.6468 0.0764; 0.1310 0.4042 0.8709; 0.1365 0.3997 0.6218; 0.1158 0.3978 0.3732; 0.1319 0.3539 0.1186; 0.1525 0.1492 0.8401; 0.0709 0.1624 0.5738; 0.1769 0.1576 0.3195"}}, "notes_on_the_results": {"doubts": ["In every method the tetragonal cell has distorted with the cell's own period, and only 62% of the Hf and Zr that could have eight bonds keep them. That can halve its permittivity.", "In every method the monoclinic cell lies 31 to 42% of the way from the pure phase to the tetragonal phase, so its permittivity can be far from an undistorted one's."]}, "run_times": ["one phase's search with PET-MAD, and its r²SCAN+rVV10 relaxations in our DFT code, 3 runs (94 atoms): 1,302 to 2,047 s each on 4 vCPUs (AMD EPYC).", "one phase's search with PET-MAD, and its r²SCAN+rVV10 relaxations in our DFT code, 3 runs (94 atoms): 1,496 to 2,725 s each on 8 vCPUs (AMD EPYC).", "one phase's r²SCAN+rVV10 relaxations in our DFT code as a clamped film, with starts and steps from PET-MAD, 3 runs (94 atoms): 124 to 446 s each on 8 vCPUs (AMD EPYC, Intel Xeon).", "r²SCAN+rVV10 relaxations and responses to fields and strains, for 3 phases, in our DFT code (94 atoms): 5,979 s on 16 vCPUs (Intel Xeon).", "the phases relaxed again in r²SCAN, in our DFT code, with steps from PET-MAD (94 atoms): 289 s on 8 vCPUs (AMD EPYC).", "r²SCAN relaxations and responses to fields and strains, for 3 phases, in our DFT code (94 atoms): 2,957 s on 16 vCPUs (AMD EPYC).", "the phases relaxed again in PBEsol, in our DFT code, with steps from PET-MAD (94 atoms): 154 s on 8 vCPUs (Intel Xeon).", "PBEsol relaxations and responses to fields and strains, for 3 phases, in our DFT code (94 atoms): 3,532 s on 16 vCPUs (Intel Xeon).", "the phases relaxed again in LDA, in our DFT code, with steps from PET-MAD (94 atoms): 160 s on 8 vCPUs (AMD EPYC).", "LDA relaxations and responses to fields and strains, for 3 phases, in our DFT code (94 atoms): 1,567 s on 16 vCPUs (AMD EPYC).", "HSE06 single points in our DFT code, with a search for lower electronic states (94 atoms): 30 s on one H100."]}